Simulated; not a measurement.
{"conductor": "W (bcc)", "boundary": "Σ81 (778)[1-10] symmetric tilt boundary", "disorientation_deg": 60.4, "series": ["The resistance of grain boundaries in W (bcc): symmetric tilt about [1-10]", "The resistance of the Σ81 (778)[1-10] symmetric tilt boundary in cubic conductors"], "method": "Landauer transmission at zero bias between two semi-infinite perfect crystals, from plane-wave PAW DFT in our DFT code, in r²SCAN, PBEsol, LAK (the meta-GGA of Lebeda, Aschebrock and Kümmel) and PBEsol+SOC (with spin–orbit coupling), all on one structure. The junction's potential comes from a slab of 195 atoms, with about 15 Å or more of each crystal, k-points that span 38 Å or more, a Gaussian smearing of 0.1 eV and no search for lower electronic states. Each crystal's potential comes from a bulk run of its own. The plane waves fade out smoothly around 330 eV in r²SCAN, 330 eV in PBEsol, 570 eV in LAK and 330 eV in PBEsol+SOC. The conductance per area, G, is averaged over the electrons' energies at 300 K, with the atoms at rest, and is summed over 368 inequivalent k-points in r²SCAN, which the program refined. With G₁ and G₂ the perfect crystals' ballistic conductances, the specific resistance is 1/G − (1/G₁ + 1/G₂)/2, a formula that takes the arriving electrons' directions to be randomised. 1 fΩ m² is 10⁻¹⁵ Ω m². In r²SCAN, PBEsol, LAK and PBEsol+SOC we left out the program's second self-consistent run, at 300 K and on refined k-points.", "structure_found_by": "The clean boundary is flat, ordered and at 0 K. 849 trials on interatomic potentials, ranked by the learned potential PET-MAD, proposed its forms. r²SCAN relaxed the best in a periodic bicrystal, whose boundaries are about 13 Å apart, and this is the lowest that ended soundly, or the simplest that ties with it. It was then set between two perfect crystals at r²SCAN's lattice, which were held at the offset of that bicrystal's grains, and r²SCAN relaxed the 19 Å between them again, in a slab with about 7 Å or more of each.", "tests": "On 15 ordered grain boundaries in 11 conductors, 25 Å of each crystal in the slab changed the resistance by at most 0.5%. Relaxing a region about 10 Å thicker around each of those boundaries changed its resistance by at most 2%. As a second code, SIESTA with TBtrans repeated 200 of our smaller ordered boundaries in PBEsol, on the same structures and by the same formula. Of those, 95 had a guest, and 183 were drawn at random. It gave no result on 2 more. Our DFT code's whole resistance differed from SIESTA's by a median 1.3%, and by at most 20%.", "lab_check": "This method missed its lab check. As a share of what measured polycrystals show for each boundary crossed, which is itself uncertain by up to twofold, the median resistance of clean coincidence boundaries was about 90% in Al, 20% in Cu and 20% in Ni. Against less certain measurements it was about 50% in Au and 80% in Mo. Aluminium's coherent twin resisted 9 times as much as in its one measurement, in each of two programs. Earlier studies by this method missed too, as real boundaries in bulk metals resisted more than the calculated ones.", "doubts": ["Some of these results are doubtful; see the notes after them."], "results": {"r²SCAN": {"specific_resistance_fOhm_m2": 1.25, "conductance_per_fOhm_m2": 0.4101, "perfect_crystal's_ballistic_conductance_per_fOhm_m2": 0.843, "percent_of_channels_reflected": 51.4, "program's_estimate_of_the_k_sum's_error_in_the_conductance_percent": 0.9}, "PBEsol": {"specific_resistance_fOhm_m2": 1.13, "conductance_per_fOhm_m2": 0.4537, "perfect_crystal's_ballistic_conductance_per_fOhm_m2": 0.928, "percent_of_channels_reflected": 51.1, "program's_estimate_of_the_k_sum's_error_in_the_conductance_percent": 0.8}, "LAK": {"specific_resistance_fOhm_m2": 1.56, "conductance_per_fOhm_m2": 0.3424, "perfect_crystal's_ballistic_conductance_per_fOhm_m2": 0.735, "percent_of_channels_reflected": 53.4, "program's_estimate_of_the_k_sum's_error_in_the_conductance_percent": 0.9}, "PBEsol+SOC": {"specific_resistance_fOhm_m2": 1.32, "conductance_per_fOhm_m2": 0.3874, "perfect_crystal's_ballistic_conductance_per_fOhm_m2": 0.793, "percent_of_channels_reflected": 51.1, "program's_estimate_of_the_k_sum's_error_in_the_conductance_percent": 0.9}}, "range_across_methods_as_percent_of_their_mean": 33.0, "resistivity_that_one_such_boundary_across_a_line_every_10_nm_would_add_uOhm_cm": {"r²SCAN": 12.5, "PBEsol": 11.3, "LAK": 15.6, "PBEsol+SOC": 13.2}, "copper_calculated_likewise": {"boundary": "Σ5 (210)[001] symmetric tilt boundary", "specific_resistance_fOhm_m2": {"r²SCAN": 0.142, "PBEsol": 0.14, "LAK": 0.146}, "this_boundary's_over_that": {"r²SCAN": 8.8, "PBEsol": 8.1, "LAK": 11}}, "the_boundary": {"about": "In r²SCAN, for the clean boundary in the periodic bicrystal. A bond joins atoms within 3.83 Å. An atom is disturbed if its neighbours lie, as a root mean square, over a tenth of the shortest bond from their places in either grain.", "lattice_constants_A": [3.169, 3.169, 3.169], "energy_J_m2": 2.689, "excess_volume_A3_per_A2": 0.32, "repeat's_area_A2": 63.9, "the_boundary's_plane_is": "no mirror or glide plane", "disturbed_atoms_per_nm2": 29.7, "net_bonds_missing_per_nm2": 18.8, "shortest_distances_A": {"bicrystal": {"W–W": 2.42}, "bulk": {"W–W": 2.74}}}, "its_electrons": {"method": "r²SCAN", "percent_reflected_at_0.15_eV_below_the_Fermi_level_at_it_and_0.15_eV_above": [49, 51, 55], "least_and_most_Bader_charge_e": {"between_the_crystals": {"W": [-0.24, 0.19]}, "in_the_lower_crystal": {"W": 0.01}}}, "structure": {"repeat_in_the_plane_A": [[4.4816, 0.0, 0.0], [-2.2408, 14.2604, 0.0]], "lower_crystal": {"fills_the_heights_below_A": 3.422, "vectors_A": [[-4.4816, 0.0, 0.0], [-2.2408, -14.2604, 0.0], [-2.2408, -3.8732, 0.249]], "atoms_A": [["W", 3.361, 4.387, 6.534]]}, "atoms_between_A": [["W", 1.12, 8.078, 3.555], ["W", 3.361, 4.214, 3.799], ["W", 1.12, 0.339, 4.041], ["W", 1.12, 10.72, 4.287], ["W", 3.361, 6.844, 4.553], ["W", 1.12, 2.983, 4.795], ["W", 1.12, 13.368, 5.034], ["W", -1.12, 9.483, 5.285], ["W", 1.12, 5.607, 5.546], ["W", 3.361, 1.75, 5.779], ["W", -1.12, 12.129, 6.008], ["W", 1.12, 8.247, 6.285], ["W", 3.361, 4.382, 6.555], ["W", 1.12, 0.522, 6.784], ["W", 1.12, 10.887, 7.016], ["W", 3.361, 7.012, 7.279], ["W", 1.12, 3.155, 7.551], ["W", 1.12, 13.549, 7.767], ["W", -1.12, 9.645, 8.021], ["W", 1.12, 5.785, 8.315], ["W", 3.361, 1.926, 8.526], ["W", -1.12, 12.305, 8.703], ["W", 1.12, 8.422, 9.042], ["W", 3.361, 4.55, 9.319], ["W", 1.12, 0.692, 9.543], ["W", 1.12, 11.068, 9.736], ["W", -1.12, 7.186, 10.009], ["W", 1.12, 3.35, 10.33], ["W", 1.12, 13.736, 10.52], ["W", -1.12, 9.812, 10.769], ["W", 1.12, 5.931, 11.069], ["W", 3.361, 2.093, 11.164], ["W", -1.12, 12.44, 11.254], ["W", 1.12, 8.67, 11.802], ["W", 3.361, 4.72, 12.241], ["W", 1.12, 1.002, 12.439], ["W", 1.12, 11.284, 12.466], ["W", -1.12, 7.39, 12.565], ["W", -1.12, 12.839, 13.645], ["W", 3.361, 2.372, 13.668], ["W", 1.12, 6.282, 13.785], ["W", -1.12, 10.097, 13.826], ["W", 1.12, 14.064, 14.362], ["W", 1.12, 3.698, 14.449], ["W", -1.12, 7.618, 15.012], ["W", 1.12, 11.43, 15.136], ["W", 1.12, 1.078, 15.319], ["W", 3.361, 4.923, 15.437], ["W", 1.12, 8.851, 15.806], ["W", -1.12, 12.674, 16.167], ["W", 3.361, 2.311, 16.299], ["W", 1.12, 6.16, 16.522], ["W", -1.12, 10.047, 16.816], ["W", 1.12, 13.932, 17.085], ["W", 1.12, 3.555, 17.255], ["W", -1.12, 7.395, 17.587], ["W", 1.12, 11.276, 17.834], ["W", 1.12, 0.912, 18.054], ["W", 3.361, 4.764, 18.271], ["W", 1.12, 8.639, 18.554], ["W", -1.12, 12.52, 18.842], ["W", 3.361, 2.142, 19.047], ["W", 1.12, 5.993, 19.286], ["W", -1.12, 9.868, 19.559], ["W", 1.12, 13.756, 19.818], ["W", 1.12, 3.368, 20.043], ["W", -1.12, 7.226, 20.302], ["W", 1.12, 11.1, 20.557], ["W", 1.12, 0.73, 20.8], ["W", 3.361, 4.595, 21.037], ["W", 1.12, 8.463, 21.295], ["W", -1.12, 12.341, 21.552], ["W", 3.361, 1.958, 21.789], ["W", 1.12, 5.827, 22.036], ["W", -1.12, 9.696, 22.289]], "upper_crystal": {"fills_the_heights_above_A": 22.416, "vectors_A": [[4.4816, 0.0, 0.0], [2.2408, 14.2604, 0.0], [2.2408, 3.8732, 0.249]], "atoms_A": [["W", -1.12, 9.874, 19.553]]}}, "notes_on_the_results": {"doubts": ["In the transmission's longer slab r²SCAN leaves a force of 0.15 eV/Å on a relaxed atom."]}, "run_times": ["r²SCAN relaxation between two leads, in our DFT code (131 atoms): 546 s on 32 vCPUs (Intel Xeon).", "r²SCAN transmission in our DFT code (195 atoms): 375 s on one H100.", "PBEsol transmission in our DFT code (195 atoms): 266 s on one H100.", "LAK transmission in our DFT code (195 atoms): 283 s on one H100.", "PBEsol+SOC transmission in our DFT code (195 atoms): 1,712 s on one H100."]}